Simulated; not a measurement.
{"formula": "MgBr2", "space_group": "P-3m1", "property": "effective masses", "method": {"name": "r²SCAN+rVV10 without spin–orbit coupling or phonons, as the bare bands' conductivity masses, averaged over each edge's carriers at 300 K", "program": "The DFT code and BoltzTraP2 26.3.1", "known_error": "In our tests against HSE06 with spin–orbit coupling, r²SCAN's mean masses were 8% off for the electrons of 12 semiconductors and 13% off for the holes of nine, which were mostly too light."}, "notes": ["A carrier's mass is the harmonic mean over directions.", "The distance to the next band is the least at one k-point, among the states within 0.1 eV of the edge.", "The remaining notes are on the crystal's structure and ground state.", "The gap of a halide in r²SCAN+rVV10 is typically 25 to 35% too narrow, by our tests."], "structure": {"cell": {"a": 3.828, "c": 6.262}, "sites": [["Mg", "1a", 0, 0, 0], ["Br", "2d", "1/3", "2/3", 0.2395]], "relaxed_in": "r²SCAN+rVV10", "starting_structure": "a calculated one from the Materials Project"}, "values": {"electron_mass_mₑ": 0.3, "electron_masses_by_direction_mₑ": {"in the ab plane": 0.28, "along c": 0.34}, "electron_density_of_states_mass_mₑ": 0.3, "effective_density_of_conduction_states_at_300_K_per_cm3": 4e+18, "conduction_bottom_at": "Γ", "distance_to_the_next_conduction_band_eV": 1.38, "hole_mass_mₑ": 1.3, "hole_masses_by_direction_mₑ": {"in the ab plane": 4.2, "along c": 0.52}, "hole_density_of_states_mass_mₑ": 2.2, "effective_density_of_valence_states_at_300_K_per_cm3": 8.4e+19, "valence_top_at": "Γ", "distance_to_the_next_valence_band_eV": 0.09}, "ground_state": {"method": "r²SCAN+rVV10", "program": "dft", "energy_above_hull_meV_per_atom": 0, "magnetic_order": "none"}, "run_times": {"this_property": ["r²SCAN+rVV10 single point with band energies, 5 runs (3 atoms, 144 k-points): from 5 s (bands at 158 k-points) to 7 s (bands at 320 k-points) on 4 vCPUs (AMD EPYC), summing to 29 s.", "BoltzTraP2, band interpolation and Boltzmann transport (3 atoms, 4 bands, 348 irreducible k-points): 9 s on 4 vCPUs (Intel Xeon).", "Together these used 2.5 vCPU-minutes."]}}